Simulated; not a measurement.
{"formula": "SrHfO3", "space_group": "Pm-3m", "property": "electric field gradients and quadrupole couplings", "method": {"name": "r²SCAN", "program": "dft", "known_error": "In our tests on 74 crystals, 83 quadrupole couplings of various elements lay typically 10% from the measured ones, and within 25% four times in five, though small ones can be far off."}, "notes": ["The gradients are for atoms at rest. Vzz is the tensor's principal value of largest size. A coupling is the size of eQVzz/h, for the isotope's tabulated quadrupole moment Q (Stone, IAEA, INDC(NDS)-0833, 2021).", "Spin–orbit coupling is left out, which can move the gradients at and beside Hf. In our tests it moved some heavy elements' by next to nothing, and Bi's in Bi₂Se₃ by over half.", "The remaining notes are on the crystal's structure and ground state.", "The gap in r²SCAN is typically 20 to 30% too narrow, by our tests."], "caution": "The crystal's structure or ground state is in some doubt; see the notes after the results.", "values": {"sites": {"Sr": {"Vzz_1e21_V_per_m2": 0.0}, "Hf": {"Vzz_1e21_V_per_m2": 0.0}, "O": {"Vzz_1e21_V_per_m2": -1.51, "asymmetry": 0.0, "Vzz_axis": "along ⟨100⟩ (towards a neighbouring Hf)", "isotope": "17O", "quadrupole_coupling_size_MHz": 0.933, "highest_NQR_line_MHz": 0.28}}}, "structure": {"cell": {"a": 4.118}, "sites": [["Sr", "1a", 0, 0, 0], ["Hf", "1b", 0.5, 0.5, 0.5], ["O", "3c", 0, 0.5, 0.5]], "relaxed_in": "r²SCAN", "starting_structure": "a calculated one from the Materials Project"}, "ground_state": {"method": "r²SCAN", "program": "dft", "energy_above_hull_meV_per_atom": 39, "magnetic_order": "none"}, "notes_on_the_results": {"notes": ["By Löwdin's projections, O's p orbital along the axis of Vzz holds 1.67 electrons, and the two across it 1.67 each on average. These counts move charge from anions to cations, so they compare only between sites with like neighbours, and to about 0.03 electron. So small an imbalance says little about the gradient.", "The remaining notes are on the crystal's structure and ground state.", "The crystal lies 39 meV per atom above another structure of this formula, one from the Materials Project in space group Pnma."]}, "run_times": {"this_property": ["r²SCAN single point with electric field gradients (5 atoms, 9×9×9 k-mesh): 5 s on 4 vCPUs (Intel Xeon).", "r²SCAN single point (5 atoms, 9×9×9 k-mesh): 6 s on 4 vCPUs (Intel Xeon).", "Together these used 44 vCPU-seconds."]}}